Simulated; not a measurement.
{"what": "The least recoil energy that knocks SiF off a surface, as in sputtering and in the ion step of plasma atomic layer etching", "surface": "bare α-quartz SiO₂(0001), closed by siloxane bridges, then modified (added HF: 1 in the cell, or 0.7 per nm²)", "kick": "It's given to the group SiF, led by its Si, along the outward normal. All its atoms get the same velocity, whereas a real collision usually hits one. Of a recoil of the Si alone, only 60% would be the motion of the group as a whole, so its threshold could be quite different.", "series": "Other records change the material, its ending, the modifier, its coverage, the kicked atoms or the angle.", "method": "Born–Oppenheimer molecular dynamics in plane-wave PAW DFT, with r²SCAN in VASP, a cutoff of 400 eV and no dipole correction. It has Γ alone, Gaussian smearing of 0.08 eV, whose free energy it follows, and the PAW files F, H, O and Si.", "search": "The kicked atoms are given one common velocity, and the rest start still, at 0 K. Velocity Verlet moves them on VASP's forces, with no thermostat and a time step that keeps each move under about 0.1 Å. As bonds stretch, the electrons are solved again from spin-polarised starts, and a lower state is taken. A trial near the threshold then goes back to about where that state became the lower. The energy that it still gains is added to the outward motion of the kicked atoms and their ligands. A trial ends once the leading atom has turned back, or has come clear, with whatever it carries, by 2.5 Å more than the covalent radii's sum and at least 4 Å, or by 0.8 Å less once it's over the whole slab and pulled by under 0.2 eV/Å. One that does neither in 1.6 ps or 700 steps, or that nears the slab's next image, counts as not leaving. One that is clear counts as leaving if it has energy to spare. That is its kinetic energy along the normal, less the binding that remains and the numerical drift of the total energy, of which a hot molecule, or one with atoms that weren't kicked, is charged only its rise's share. The binding comes from the slab and the fragment calculated apart, each neutral and as it stands. Kicks are tried until one that takes it off and one that doesn't lie within 6%. That assumes that a stronger kick never does less, which can fail where the atom runs into others or can take them with it. Where that seemed likely, a weaker kick was tried too.", "limits": "This is one site and one direction, and counts only the first flight. What leaves is taken to be neutral, and the electrons stay in their lowest state that was found. Their total spin is free to change, which a real flight may be too quick for, and would then cost more. There are no vibrations, which would spread the threshold, and no spin–orbit coupling, which would lower it for a heavy open-shell atom. It isn't the ion energy at which sputtering begins, since an ion passes on only part of its energy, and that has to be turned outwards.", "check_against_measurements": "Three thresholds in r²SCAN were checked against electron-beam damage. A threshold's largest part is the energy to free an atom, which was checked by 24 elements' cohesive energies, without zero-point or spin–orbit terms. In r²SCAN those are a mean of 0.36 eV (6%) off, and the differences between elements 0.51 eV (25%), of which 94% have the right sign. The three thresholds meet the marks that were set beforehand, and those differences miss theirs, of 20%. Neither check has a surface of this sort, so it's unchecked.", "slab": "FH₁₅O₇₇Si₃₅, over 144 Å². The slab was cut from the bulk crystal, with five planes of Si. Its lowest layers are held at the bulk's places, and their cut bonds are capped with OH. Its top was annealed with the learned potential PET-MAD-S 1.6, and r²SCAN+rVV10 then chose among several forms. Of the surface before its modification: Its highest filled level lies at its back. The modified layer is the lowest, in r²SCAN+rVV10 in our DFT code, of those that learned potentials proposed after 4,128 trial structures. A plasma leaves a layer that is less ordered, and often thicker. Its lattice is r²SCAN+rVV10's, from our DFT code. Its free atoms were relaxed in r²SCAN in VASP, to a largest force of 0.03 eV/Å.", "threshold_in_r²SCAN": {"eV": 22.9, "between_eV": [22.69, 23.94], "found": "where the spare energy vanishes, by interpolation", "the_Si_leaves_just_above_it_as": "SiF", "ratio_to_the_frozen_removal_energy": 1.43}, "the_kicked_atoms": {"about": "In r²SCAN, before the kick. Bonds are judged by distance, up to 1.25 times the covalent radii's sum, but none is counted between a compound's cations, and only one for an H on a non-metal. Bader's charges scatter by about 0.1 e between like atoms.", "kicked_mass_Da": 47.1, "depth_of_the_Si_under_the_highest_atom_Å": 1.52, "bonds_to_the_rest_Å": {"Si–O": [1.6, 1.6, 1.61]}, "bonds_within_the_group_Å": {"Si–F": [1.57]}, "Bader_charges_e": {"the_kicked_Si": 3.25, "the_whole_group": 2.42, "mean_of_the_atoms_that_hold_it": {"O": -1.61}}, "the_slab's_gap_on_these_k_points_eV": 6.39}, "frozen_removal_energy": {"about": "The energy to take the kicked atoms far away with every atom frozen, theirs and the slab's, as single points on the r²SCAN structure. The slab and the free atoms are each neutral, and each the lowest that a few starting spins led to. The other methods start from r²SCAN's electronic states, and only rVV10 has long-range dispersion. Nothing relaxes, so it's more than a desorption energy.", "eV": {"r²SCAN": 15.99, "r²SCAN+rVV10": 16.15, "PBEsol": 16.14, "RPBE": 14.6, "HSE06": 15.88}, "the_methods": "agree that it costs energy", "spread_eV": 1.55, "spread_%_of_r²SCAN's": 9.7, "moments_in_r²SCAN_μB": {"free SiF": 1, "the slab that is left": 3.0}}, "trials_in_r²SCAN": [{"kick_eV": 22.69, "outcome": "SiF comes clear, but would fall back", "after_fs": 141, "steps_calculated": 131, "highest_rise_of_the_group's_centre_Å": 4.6, "kinetic_energy_along_the_normal_eV": 0.31, "binding_that_remains_eV": 0.56, "spare_eV": -0.36, "gained_by_changes_of_spin_state_eV": 0.03, "drift_of_the_total_energy_%_of_the_kick": 1.2}, {"kick_eV": 23.94, "outcome": "SiF leaves", "after_fs": 95, "steps_calculated": 80, "highest_rise_of_the_group's_centre_Å": 4.93, "kinetic_energy_along_the_normal_eV": 3.5, "binding_that_remains_eV": 0.86, "spare_eV": 2.41, "gained_by_changes_of_spin_state_eV": 0.07, "drift_of_the_total_energy_%_of_the_kick": 1.4}], "the_slowest_flight_that_left": {"about": "In r²SCAN, after the kick of 23.94 eV. The rise, the kinetic energy and the pull are along the normal, for the centre of mass of the kicked atoms with any ligands that hung on them, less any that have broken away. Their moment is that within the PAW spheres, which hold only part of it.", "columns": ["fs", "rise_Å", "kinetic_energy_eV", "the_cell's_potential_energy_eV", "pull_back_eV_per_Å", "moment_μB"], "rows": [[5.48, 0.53, 20.7, 3.09, 10.83, 0.0], [11.2, 1.02, 14.73, 8.0, 12.64, 0.0], [18.69, 1.53, 9.44, 12.24, 6.73, 0.38], [27.58, 2.04, 7.05, 14.58, 2.57, 0.04], [36.5, 2.5, 5.99, 15.77, 2.22, 0.01], [48.49, 3.07, 4.87, 15.8, 1.56, 0.01], [58.77, 3.51, 4.28, 17.73, 1.14, 0.01], [71.03, 4.01, 3.84, 17.59, 0.63, 0.15], [84.41, 4.53, 3.6, 18.72, 0.29, 0.19]], "hardest_pull_eV_per_Å": 12.76, "at_a_rise_of_Å": 0.86, "as_SiF_comes_clear": {"angle_from_the_normal_deg": 18, "kinetic_energy_of_its_sideways_motion_eV": 0.37, "kinetic_energy_of_its_rotation_and_vibration_eV": 1.38, "kinetic_energy_of_the_slab_eV": 1.28, "largest_move_of_an_atom_of_the_slab_Å": 1.01}}, "tests_of_the_method": {"The frozen removal energy in r²SCAN on a shifted 2×2 mesh": {"eV": 15.99, "difference_eV": 0.0, "difference_%": 0.0}}, "structure": {"about": "In Å, with atoms counted from 0.", "cell": [[12.878, 0.0, 0.0], [-6.439, 11.153, 0.0], [0.0, 0.0, 24.2]], "symbols": ["Si", "Si", "Si", "Si", "Si", "Si", "Si", "O", "O", "O", "O", "O", "O", "O", "O", "O", "O", "O", "O", "O", "O", "Si", "Si", "Si", "Si", "Si", "Si", "Si", "O", "O", "O", "O", "O", "O", "O", "O", "O", "O", "O", "O", "O", "O", "H", "H", "H", "H", "H", "H", "H", "H", "H", "H", "H", "H", "H", "H", "O", "O", "O", "O", "O", "O", "O", "O", "O", "O", "O", "O", "O", "O", "Si", "Si", "Si", "Si", "Si", "Si", "Si", "O", "O", "O", "O", "O", "O", "O", "O", "O", "O", "O", "O", "O", "O", "Si", "Si", "Si", "Si", "Si", "Si", "Si", "O", "O", "O", "O", "O", "O", "O", "O", "O", "O", "O", "O", "O", "O", "Si", "Si", "Si", "Si", "Si", "Si", "Si", "O", "O", "O", "O", "O", "O", "O", "H", "F"], "positions": [[-0.493, 2.562, 3.098], [-1.413, 7.342, 3.098], [4.106, 0.968, 3.098], [3.186, 5.748, 3.098], [2.267, 10.528, 3.098], [7.786, 4.155, 3.098], [6.866, 8.935, 3.098], [0.478, 3.7, 3.697], [-0.442, 8.48, 3.697], [5.077, 2.107, 3.697], [4.157, 6.887, 3.697], [9.677, 0.514, 3.697], [8.757, 5.293, 3.697], [-5.042, 10.073, 3.697], [-2.709, 11.097, 4.291], [2.81, 4.724, 4.291], [1.891, 9.504, 4.291], [7.41, 3.131, 4.291], [6.49, 7.911, 4.291], [-0.869, 1.538, 4.291], [-1.789, 6.317, 4.291], [-3.974, 10.299, 4.89], [1.545, 3.926, 4.89], [0.625, 8.706, 4.89], [6.144, 2.333, 4.89], [5.224, 7.113, 4.89], [10.744, 0.739, 4.89], [-3.054, 5.519, 4.89], [0.299, 1.628, 2.0], [-0.621, 6.408, 2.0], [4.898, 0.035, 2.0], [3.978, 4.815, 2.0], [3.058, 9.595, 2.0], [8.578, 3.222, 2.0], [7.658, 8.001, 2.0], [-1.658, 3.46, 2.441], [-2.578, 8.24, 2.441], [2.942, 1.867, 2.441], [2.022, 6.647, 2.441], [7.541, 0.274, 2.441], [6.621, 5.054, 2.441], [5.701, 9.833, 2.441], [0.004, 0.703, 2.009], [-0.916, 5.483, 2.009], [-1.836, 10.263, 2.009], [3.683, 3.89, 2.009], [2.764, 8.669, 2.009], [8.283, 2.296, 2.009], [7.363, 7.076, 2.009], [10.314, 3.192, 2.192], [-3.484, 7.972, 2.192], [2.035, 1.599, 2.192], [1.115, 6.379, 2.192], [6.634, 0.006, 2.192], [5.714, 4.786, 2.192], [4.794, 9.565, 2.192], [1.924, 2.477, 5.476], [1.031, 7.259, 5.456], [6.513, 0.882, 5.484], [5.606, 5.672, 5.483], [4.744, 10.487, 5.556], [10.199, 4.062, 5.463], [-3.503, 8.869, 5.469], [-4.586, 11.132, 6.131], [0.93, 4.772, 6.123], [0.028, 9.537, 6.135], [5.587, 3.192, 6.142], [4.573, 7.977, 6.096], [10.105, 1.58, 6.106], [-3.59, 6.348, 6.157], [1.839, 1.476, 6.73], [0.895, 6.27, 6.713], [-0.023, 11.03, 6.736], [5.554, 4.687, 6.75], [4.584, 9.435, 6.76], [10.091, 3.066, 6.718], [-3.915, 7.84, 6.656], [0.524, 1.55, 7.685], [-0.445, 6.437, 7.629], [-1.348, 11.098, 7.674], [4.233, 4.779, 7.697], [3.29, 9.581, 7.719], [8.785, 3.157, 7.683], [7.402, 7.799, 7.004], [3.073, 1.851, 7.706], [2.119, 6.606, 7.716], [7.636, 0.234, 7.738], [6.78, 5.074, 7.738], [5.837, 9.638, 7.815], [-1.542, 3.399, 7.694], [-3.083, 8.276, 7.971], [-1.414, 3.51, 9.305], [-2.581, 8.245, 9.492], [3.196, 1.932, 9.323], [2.23, 6.697, 9.33], [7.745, 0.31, 9.354], [6.881, 5.173, 9.349], [5.981, 9.83, 9.442], [-0.399, 4.696, 9.658], [-1.459, 9.38, 9.696], [4.22, 3.091, 9.739], [3.267, 7.853, 9.735], [8.738, 1.495, 9.768], [7.889, 6.307, 9.87], [-5.892, 11.036, 9.741], [1.737, 2.207, 9.948], [0.761, 6.992, 9.926], [6.276, 0.502, 9.977], [5.412, 5.422, 9.972], [4.504, 10.147, 9.997], [10.012, 3.771, 9.945], [-3.771, 8.495, 10.552], [0.473, 1.435, 9.313], [-0.514, 6.254, 9.256], [-1.436, 10.931, 9.297], [4.152, 4.646, 9.323], [3.225, 9.41, 9.345], [8.721, 3.037, 9.312], [7.743, 7.666, 10.721], [-0.868, 2.104, 9.872], [-1.894, 6.826, 9.819], [3.688, 0.499, 9.859], [2.791, 5.29, 9.874], [1.885, 10.068, 9.908], [7.397, 3.736, 9.87], [6.507, 8.494, 10.13], [6.951, 8.602, 7.318], [7.483, 7.361, 12.242]], "held_atoms": [0, 1, 2, 3, 4, 5, 6, 7, 8, 9, 10, 11, 12, 13, 14, 15, 16, 17, 18, 19, 20, 21, 22, 23, 24, 25, 26, 27, 28, 29, 30, 31, 32, 33, 34, 35, 36, 37, 38, 39, 40, 41, 42, 43, 44, 45, 46, 47, 48, 49, 50, 51, 52, 53, 54, 55], "kicked_atoms": [118, 127], "direction_of_the_kick": [0, 0, 1], "moves_of_over_0.2_Å_by_the_end_of_the_trial_at_23.94_eV": {"O 60": [0.19, 0.15, 0.25], "O 62": [0.03, 0.19, 0.44], "O 66": [0.27, 0.1, 0.08], "O 69": [0.22, 0.09, 0.1], "Si 73": [0.13, 0.09, 0.13], "Si 74": [0.24, 0.0, 0.17], "Si 76": [-0.11, -0.03, 0.22], "O 79": [-0.05, -0.32, 0.1], "O 81": [0.25, 0.12, 0.19], "O 83": [-0.15, -0.1, -0.37], "O 87": [-0.07, 0.23, 0.28], "O 88": [0.03, -0.45, 0.39], "O 90": [-0.79, -0.26, 0.59], "Si 92": [-0.39, -0.17, 0.49], "Si 96": [-0.1, 0.13, 0.31], "Si 97": [0.1, -0.2, 0.38], "O 99": [-0.42, -0.08, 0.29], "O 102": [-0.3, 0.12, 0.03], "O 103": [-0.03, 0.01, 0.55], "O 107": [-0.01, -0.41, 0.07], "O 108": [-0.17, 0.0, 0.17], "O 109": [0.09, -0.21, 0.39], "O 111": [0.07, -0.18, 0.87], "Si 114": [-0.14, -0.17, 0.11], "Si 116": [0.13, -0.04, 0.15], "Si 118": [0.49, 0.47, 4.88], "O 122": [-0.23, -0.1, -0.07], "O 123": [0.18, 0.09, 0.06], "O 125": [0.32, -0.01, 0.61], "H 126": [-0.18, -0.66, 0.13], "F 127": [0.84, 0.85, 5.0]}}, "run_times": ["r²SCAN relaxation in VASP (128 atoms): 777 s on 32 vCPUs (Intel Xeon).", "single point in VASP (r²SCAN), 6 runs (126 to 128 atoms): 91 to 712 s each on 32 vCPUs (AMD EPYC, Intel Xeon).", "single points of a free atom or molecule in VASP, in several spin states (r²SCAN), 3 runs (2 atoms): 35 to 52 s each on 16 vCPUs (AMD EPYC, Intel Xeon).", "a leg of a r²SCAN trajectory in VASP, 7 runs (128 atoms): 1,949 to 4,706 s each on 32 vCPUs (AMD EPYC, Intel Xeon).", "single points in VASP (r²SCAN, r²SCAN+rVV10, PBEsol, RPBE), 2 runs (126 to 128 atoms): 173 to 418 s each on 32 vCPUs (AMD EPYC, Intel Xeon).", "single points of a free atom or molecule in VASP, in several spin states (r²SCAN, r²SCAN+rVV10, PBEsol, RPBE) (2 atoms): 52 s on 16 vCPUs (AMD EPYC).", "r²SCAN single point in VASP, with Bader's charges by critic2 (128 atoms): 127 s on 32 vCPUs (Intel Xeon).", "single points in VASP (r²SCAN, HSE06), 2 runs (126 to 128 atoms): 547 to 1,961 s each on 32 vCPUs (AMD EPYC, Intel Xeon).", "single points of a free atom or molecule in VASP, in several spin states (r²SCAN, HSE06) (2 atoms): 67 s on 16 vCPUs (Intel Xeon)."]}